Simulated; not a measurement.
{"formula": "Sr2Ir3AuGa4", "space_group": "P-4m2", "property": "Mössbauer parameters", "of": {"nucleus": "193Ir"}, "method": {"name": "r²SCAN", "program": "dft", "known_error": "These runs use's own PAW data, which differ from the ground state's."}, "notes": ["Spin–orbit coupling is left out, which can move the gradients at and beside Ir and Au. In our tests it moved some heavy elements' by next to nothing, and Bi's in Bi₂Se₃ by over half."], "caution": "Some of these results are doubtful; see the notes after them.", "values": {"sites": {"Ir1": {"isomer_shift_mm_per_s": -0.08, "quadrupole_splitting_mm_per_s": 0.34, "Vzz_1e21_V_per_m2": 2.2, "asymmetry": 0, "Vzz_axis": "along c"}, "Ir2": {"isomer_shift_mm_per_s": 1.04, "quadrupole_splitting_mm_per_s": -1.97, "Vzz_1e21_V_per_m2": -12.8, "asymmetry": 0, "Vzz_axis": "along c (towards a neighbouring Ga)"}}, "mean_isomer_shift_mm_per_s": 0.67}, "structure": {"cell": {"a": 4.312, "c": 10.447}, "sites": [["Sr", "2g", 0, 0.5, 0.2525], ["Ir", "1a", 0, 0, 0], ["Ir", "2g", 0, 0.5, 0.6267], ["Au", "1b", 0.5, 0.5, 0], ["Ga", "1c", 0.5, 0.5, 0.5], ["Ga", "1d", 0, 0, 0.5], ["Ga", "2g", 0, 0.5, 0.8664]], "relaxed_in": "r²SCAN", "starting_structure": "a calculated one from the Alexandria database"}, "ground_state": {"method": "r²SCAN", "program": "dft", "energy_above_hull_meV_per_atom": 70, "magnetic_order": "none"}, "notes_on_the_results": {"notes": ["The parameters are for atoms at rest. Velocities are for the γ ray of 73 keV. The splitting has the sign of eQVzz, for the ground level's tabulated quadrupole moment Q of +751 mb (Stone, IAEA, INDC(NDS)-0833, 2021). A site's number counts its element's sites in the structure's order.", "At Ir1, a coarser mesh of k-points changes the quadrupole splitting by 0.05 mm/s.", "By Löwdin's projections in the DFT code, Ir1's d orbitals hold 8.16 electrons, and dxy + dx²−y² − (dxz + dyz)/2 − dz² is −0.19, with z along the axis of Vzz; Ir2's d orbitals hold 8.21 electrons, and dxy + dx²−y² − (dxz + dyz)/2 − dz² is +0.06, with z along the axis of Vzz. These counts move charge from anions to cations, so they compare only between sites with like neighbours, and to about 0.03 electron. A positive imbalance makes Vzz more positive, but uneven p orbitals, which aren't counted, often outweigh it.", "The isomer shift is against Ir metal, from the density at the nucleus by a straight line that is fitted to the measured shifts of 7 sites. So few sites make the known error itself unsure, and five of them are complex ions, which we calculated in salts of our own choice."]}, "run_times": {"this_property": ["r²SCAN single point with electric field gradients (10 atoms, 2,000 k-points): 1.7 min on 4 vCPUs (Intel Xeon).", "r²SCAN single point with electric field gradients on a coarser k-mesh as a check (10 atoms, 968 k-points): 45 s on 4 vCPUs (Intel Xeon).", "r²SCAN single point (10 atoms, 432 k-points): 48 s on 4 vCPUs (AMD EPYC).", "Together these used 13 vCPU-minutes."]}}